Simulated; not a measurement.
{"formula": "Sc5Hf3N8", "space_group": "R-3m", "property": "optical response and colour of a metal", "method": {"name": "r²SCAN", "program": "dft", "known_error": "In our tests on 21 metals, its reflectance near 633 nm missed the measured one by 4 percentage points in the median, but by 19 to 28 in copper, TiN and AuAl₂, and in an earlier test by 38 in VN."}, "notes": ["The spectrum is that of independent particles, without local fields or spin–orbit coupling. The free electrons' damping isn't calculated, but taken as 0.1 eV. The transitions between bands are smeared by 0.1 eV, and their lifetimes, which would smooth peaks and dips, are left out.", "A reflectance is a flat surface's at normal incidence, and the colour is that of its mirror reflection in daylight. They and ε are means over polarisations. The film is free-standing and has that mean ε, and the sunlight is AM1.5G. The sphere is far smaller than the wavelength, and a value for a range is a mean over photon energy. The dip is the lowest clear local minimum from 390 to 750 nm, and its place is only rough.", "The lowest plasmon is taken as the first energy at which ε₁ rises through zero with an ε₂ under 2, or under 5 if that zero is sharp. The strongest peak of energy loss can lie far higher."], "values": {"unscreened_plasma_energy_of_free_electrons_eV": 6.05, "polarisation_of_plasmon_and_onset": "none, as they are those of the mean ε", "lowest_plasmon_eV": 2.22, "interband_onset_eV": null, "width_of_clear_window_above_plasmon_eV": 0.7, "reflectance_percent": {"450 nm": 12, "550 nm": 9, "633 nm": 81, "650 nm": 84}, "permittivity_at_633_nm": {"ε1": -2.5, "ε2": 0.59}, "dip_in_reflectance": {"wavelength_nm": 530, "reflectance_percent": 1}, "interband_ε2": {"0.5 eV": 4.7, "0.75 eV": 1.0, "1 eV": 0.44, "1.25 eV": 0.25, "1.5 eV": 0.19, "2 eV": 0.1, "3 eV": 1.9, "5 eV": 5.4}, "plasmonic_quality_−ε1/ε2_at_633_nm": 4.2, "colour_CIELAB": {"L*": 62, "a*": 59, "b*": 38, "C*": 70}, "sunlight_absorbed_by_an_opaque_piece_percent": 33, "daylight_through_a_10_nm_film_percent": 95, "width_of_hyperbolic_range_eV": 0.0, "absorption_of_a_small_sphere_in_water_um2_per_um3": {"400 to 700 nm": 33, "700 to 1350 nm": 7.5}, "mean_interband_ε2_from_800_to_2500_nm": 0.85}, "structure": {"cell": {"a": 6.371, "c": 15.608}, "sites": [["Sc", "3a", 0, 0, 0], ["Sc", "3b", 0, 0, 0.5], ["Sc", "9d", 0.5, 0, 0.5], ["Hf", "9e", 0.5, 0, 0], ["N", "6c", 0, 0, 0.2516], ["N", "18h", 0.1652, 0.8348, 0.5848]], "relaxed_in": "r²SCAN", "starting_structure": "a calculated one from the Alexandria database"}, "ground_state": {"method": "r²SCAN", "program": "dft", "energy_above_hull_meV_per_atom": 0, "magnetic_order": "none"}, "notes_on_the_results": {"notes": ["The free electrons' plasma energy is 6.05 eV (6.1 across c and 6.0 along c). With the transitions between bands, the lowest plasmon lies at 2.22 eV, where the mean ε₁ rises through zero and ε₂, with the free electrons' part, is 0.41.", "The mean ε₂ of the transitions between bands is already over 1 at 0.3 eV, the lowest energy that is looked at, so no onset is given. But it falls under 1 higher up. Counting only energies below 5 eV, it stays there longest from 0.77 eV, and that stretch ends at 2.92 eV. It stays under 1 from the plasmon up to 2.92 eV, which is a clear window of 0.70 eV.", "Between 0.5 and 5 eV, a small sphere of it in water absorbs with its most prominent peak at 1.87 eV, where its cross-section for each volume is 295 μm² per μm³ and ε is −3.5 + 0.67i. The sphere's plasmon needs ε₁ near −3.5 and a small ε₂."]}, "run_times": {"this_property": ["r²SCAN single point with independent-particle optics (16 atoms, 7×7×7 k-mesh, 100 empty bands): 86 min on 4 vCPUs (AMD EPYC)."]}}